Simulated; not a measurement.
{"formula": "Ga2SbTe4", "space_group": "P4/nnc", "property": "refractive index and optical absorption", "method": {"name": "r²SCAN+rVV10 by independent particles, moved to HSE06's gap, without excitons, local fields, phonons or spin–orbit coupling", "program": "dft", "known_error": "In our tests on 54 crystals with direct gaps over 1.2 eV, it missed the refractive index measured below the gap by 3% on average, while Abbe numbers were about a quarter too high, and absorption near the edge was often only half the measured."}, "notes": ["If p, d or f levels of Sb and Te form a band edge, spin–orbit coupling mixes them, which can brighten a weak or forbidden transition, though not one that parity forbids, and can shrink the spread between polarisations.", "The onsets share the error of HSE06's gap. In our tests on 150 semiconductors to which it gave 1 to 4 eV, HSE06 missed the measured gap by 0.3 eV on average, and was up to about 1 eV too narrow in ionic ones.", "The remaining notes are on the crystal's structure and ground state.", "Without spin–orbit coupling, a narrow gap in r²SCAN+rVV10 of a compound of Sb, Te, Hg or Tl can be too wide as well as too narrow."], "caution": "Some of these results are doubtful; see the notes after them.", "structure": {"origin_choice": 2, "cell": {"a": 8.197, "c": 13.429}, "sites": [["Ga", "4c", 0.25, 0.75, 0.75], ["Ga", "4d", 0.25, 0.75, 0], ["Sb", "4e", 0.25, 0.25, 0.1361], ["Te", "16k", 0.0677, 0.5817, 0.126]], "relaxed_in": "r²SCAN+rVV10", "starting_structure": "a guess, made by putting other elements into another crystal's structure, and relaxing or resizing it with learned potentials"}, "values": {"refractive_index_at_long_wavelengths": 3.46, "electronic_permittivity": 12.0, "refractive_index_at_589_nm": 4.29, "refractive_index_at_589_nm_by_polarisation": {"across c": 4.45, "along c": 3.99}, "birefringence_at_long_wavelengths": 0.278, "birefringence_at_589_nm": 0.461, "abbe_number": null, "onset_of_direct_absorption_at_1_per_μm_eV": 1.56, "onset_above_band_gap_eV": 0.27, "onset_of_direct_absorption_at_10_per_μm_eV": 2.02, "direct_absorption_at_589_nm_per_μm": 13, "efficiency_of_an_ideal_solar_cell_0.5_μm_thick_by_direct_absorption_percent": 24.7}, "ground_state": {"method": "r²SCAN+rVV10", "program": "dft", "energy_above_hull_meV_per_atom": 3, "magnetic_order": "none"}, "notes_on_the_results": {"notes": ["Every transition is moved up by 0.35 eV, which makes the least direct gap 1.39 eV, as in HSE06. The band gap in HSE06 is 1.29 eV, and without phonons nothing is absorbed between the two.", "The transition across r²SCAN+rVV10's least direct gap, at A, is weak: its Kane energy 2|p|²/m is 0.36 eV, as a mean over polarisations (0.54 across c and 0.00 along c). Several states lie at each end, and the Kane energy is summed over those at one end. The first transition at that point whose mean Kane energy is 1 eV or more lies 0.11 eV higher.", "Some polarisation reaches 1 per μm at 1.52 eV, and at 1.79 eV all of them do, a spread of 0.27 eV. By axis, it is first reached at 1.52 eV across c and 1.79 eV along c.", "Up to 8 eV, the mean ε₂, smoothed by 0.1 eV, has peaks of 23 at 3.4 eV and 8.5 at 6.2 eV.", "Light of 589 nm lies above the direct gap, so the index there is the real part of a complex one, which we haven't tested and which can change fast with the wavelength. The mean index rises by 0.4842 from 656 to 486 nm, for an Abbe number of 6.8, which doesn't count, since the crystal absorbs at or near those wavelengths.", "Sunlight (AM1.5G) offers 36.1 mA/cm² above the band gap of 1.29 eV, of which a film 500 nm thick on a mirror, with no reflection at its front, absorbs 27.2 by direct transitions. With only the radiative loss of a perfect absorber with that gap, a film's efficiency would be 24.7%.", "Spin–orbit coupling, which is left out, narrows the least direct gap by 0.14 eV, and may move the onsets by as much."]}, "run_times": {"this_property": ["HSE06 single point with band energies (28 atoms, 18 k-points, bands at 4 k-points): 66 s on 32 vCPUs (Intel Xeon).", "r²SCAN+rVV10 single point with independent-particle optics (28 atoms, 36 k-points, 18-point k-mesh for the optics, 366 bands, k·p interpolation between the k-points): 60 s on 16 vCPUs (AMD EPYC).", "r²SCAN+rVV10 single point with independent-particle optics (28 atoms, 36 k-points, 1 k-point for the optics, 45 empty bands): 38 s on 16 vCPUs (AMD EPYC).", "Together these used 61 vCPU-minutes."]}}